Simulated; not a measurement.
{"formula": "C12H8MnN2Se3Sn", "space_group": "P-1", "property": "magnetic ordering temperature, exchange couplings and magnons", "method": {"name": "r²SCAN linear response, with a classical Monte Carlo", "program": "The DFT code and UppASD 6.0.2", "known_error": "On insulators it came within a fifth of the measured ordering temperature for 10 of 16 in our first test, but within a quarter for only 3 of 11 in a second, where it gave 0.5 to 5 times the measured one."}, "notes": ["These values belong to the calculated collinear order, which may well not be the real one, and another order would have others.", "The spins are turned slightly, with all the electrons free to relax, and the energy is mapped on E = −Σ J e·e over pairs of unit vectors, so a positive J favours parallel spins.", "The response is on a k-mesh of 27 points, with 552 empty bands and a smearing of 0.05 eV.", "The model leaves out anisotropy, which can hold a collinear order against a small gain.", "The Curie–Weiss temperature is much rougher than an ordering temperature, and can have the wrong sign where couplings compete.", "A coupling's neighbours are the number of such pairs that an atom of its first site has, on average.", "With the same couplings, quantum spins S would have mean-field and Curie–Weiss temperatures (S + 1)/S times as large as these classical ones.", "For Cr, Mn, Fe and Ni, r²SCAN's couplings are about 1.1 to 1.7 times too strong (judging by Alaei et al., arXiv:2504.15764). Classical spins order too low, which partly hides that in the temperature.", "The values leave out spin–orbit coupling.", "The remaining notes are on the crystal's structure and ground state.", "Without a U, the gap in r²SCAN+rVV10 of a compound with moments on an open d shell can be several times too narrow.", "r²SCAN+rVV10 can choose the wrong magnetic order, or give one to a crystal that really has none."], "caution": "Some of these results are doubtful; see the notes after them.", "values": {"neel_temperature_K": null, "mean_field_temperature_K": null, "curie_weiss_temperature_K": -141, "model_keeps_the_order": false, "magnon_bandwidth_meV": null, "mean_spins_with_what_they_induce_μB": {"Mn": 4.96}, "chief_couplings": [{"pair": "Mn–Mn", "distance_Å": 3.4, "neighbours": 1, "spins": "opposed", "J_meV": -36.2}, {"pair": "Mn–Mn", "distance_Å": 7.1, "neighbours": 1, "spins": "opposed", "J_meV": 0.07}, {"pair": "Mn–Mn", "distance_Å": 7.72, "neighbours": 1, "spins": "opposed", "J_meV": -0.37}, {"pair": "Mn–Mn", "distance_Å": 10.21, "neighbours": 1, "spins": "opposed", "J_meV": 0.03}]}, "structure": {"cell": {"a": 9.719, "b": 10.041, "c": 10.085, "alpha": 117.22, "beta": 112, "gamma": 96.56}, "sites": [["N", "2i", 0.0287, 0.1584, 0.4112], ["N", "2i", 0.1837, 0.3298, 0.7548], ["H", "2i", 0.0892, 0.1276, 0.9953], ["H", "2i", 0.1106, 0.7818, 0.1479], ["H", "2i", 0.1325, 0.8823, 0.8168], ["H", "2i", 0.2277, 0.5197, 0.9843], ["H", "2i", 0.3209, 0.8325, 0.4197], ["H", "2i", 0.4349, 0.4569, 0.1587], ["H", "2i", 0.4633, 0.9894, 0.7345], ["H", "2i", 0.5038, 0.2197, 1.0116], ["Mn", "2i", 0.0156, 0.3878, 0.5866], ["Sn", "2i", 0.3174, 0.5206, 0.458], ["C", "2i", 0.0216, 0.0621, 0.8576], ["C", "2i", 0.0472, 0.9255, 0.7581], ["C", "2i", 0.0888, 0.8879, 0.2218], ["C", "2i", 0.1369, 0.1092, 0.4905], ["C", "2i", 0.1729, 0.9746, 0.4005], ["C", "2i", 0.2198, 0.2008, 0.6728], ["C", "2i", 0.2601, 0.4171, 0.9235], ["C", "2i", 0.2934, 0.9342, 0.4923], ["C", "2i", 0.3363, 0.1558, 0.76], ["C", "2i", 0.372, 0.0212, 0.6655], ["C", "2i", 0.3757, 0.3806, 0.0208], ["C", "2i", 0.4136, 0.2496, 0.939], ["Se", "2i", 0.0949, 0.4828, 0.2047], ["Se", "2i", 0.2272, 0.6357, 0.6779], ["Se", "2i", 0.4107, 0.2844, 0.4298]], "relaxed_in": "r²SCAN+rVV10", "starting_structure": "a measured one from the Crystallography Open Database"}, "ground_state": {"method": "r²SCAN+rVV10", "program": "dft", "energy_above_hull_meV_per_atom": 157, "magnetic_order": "antiferromagnetic"}, "notes_on_the_results": {"notes": ["In this calculation it is an insulator.", "All of one atom's couplings add up to: Mn +36.4 meV. In such a sum each counts as positive where it favours this order. The model fades them out between 7 and 14 Å, and each sum is of the faded ones, though the chief couplings are given whole. In the model, parallel spins lie 36 meV per spin above this order, with the structure held.", "Cooled in UppASD, the model ends in a spiral or canted state, 0.09 meV per spin below this order. That gain is 0.5% of the cooled state's energy. In that state the Mn–Mn pairs at 7.10 Å that are opposed in this order have a mean cosine of +0.99, and the Mn–Mn pairs at 10.21 Å that are opposed in this order have a mean cosine of +0.97.", "In a classical Monte Carlo (UppASD) it is disordered even at a twenty-fifth of the 141 K of mean field, so no ordering temperature or magnons are given. Its couplings of over a twentieth of the strongest join the spins only into small groups."]}, "run_times": {"this_property": ["r²SCAN single point (54 atoms, 3×3×3 k-mesh, spin-polarised, light settings): 35 s on 16 vCPUs (AMD EPYC).", "r²SCAN single point with exchange couplings (54 atoms, 3×3×3 k-mesh, spin-polarised): 7.8 min on 32 vCPUs (Intel Xeon).", "UppASD, classical Heisenberg Monte Carlo temperature scan with the model's ground state (2 spins and 30 couplings per cell, supercells of some thousands of spins): 13 s on 16 vCPUs (AMD EPYC).", "Together these used 4.3 vCPU-hours."]}}